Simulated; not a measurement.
{"formula": "Bi3FeO7", "space_group": "P2_1", "property": "pair of antisites", "of": {"defect": "Bi and Fe on each other's sites", "charge": 0}, "method": {"name": "r²SCAN+U (U = 2.5 eV on Fe) supercell, relaxed in a fixed cell", "program": "dft", "known_error": "It wasn't checked against measurement; in our tests larger cells changed it by up to 0.52 eV, and may change it by more where the two atoms aren't neighbours or leave their sites."}, "notes": ["Two nearby atoms of unlike elements, from among Bi and Fe, were exchanged in an antiferromagnetic supercell of 88 atoms that repeats every 9.9 Å, and all atoms were relaxed in the fixed cell.", "Only the neutral defect was calculated, though in a crystal with a gap a charged one may cost less.", "An element's sites are numbered in the order in which the structure lists them.", "The values leave out spin–orbit coupling.", "The remaining notes are on the crystal's structure and ground state.", "In our tests on oxides, the gap in r²SCAN with a U missed measured ones by 0.5 eV on average, and was about as often too wide as too narrow.", "r²SCAN+U can choose the wrong magnetic order, or give one to a crystal that really has none."], "caution": "Some of these results are doubtful; see the notes after them.", "values": {"energy_to_exchange_two_nearby_atoms_eV": -0.6}, "structure": {"cell": {"a": 6.353, "b": 7.566, "c": 6.683, "beta": 107.32}, "sites": [["Bi", "2a", 0.0103, 0, 0.4937], ["Bi", "2a", 0.4432, 0.7396, 0.4327], ["Bi", "2a", 0.4515, 0.4828, 0.9815], ["Fe", "2a", 0.0138, 0.251, 0.0164], ["O", "2a", 0.0528, 0.2887, 0.308], ["O", "2a", 0.0827, 0.6959, 0.3109], ["O", "2a", 0.109, 0.5005, 0.9503], ["O", "2a", 0.3123, 0.8199, 0.0909], ["O", "2a", 0.3424, 0.2084, 0.0365], ["O", "2a", 0.3481, 0.4963, 0.6493], ["O", "2a", 0.4249, 0.01, 0.6942]], "relaxed_in": "r²SCAN+U (U = 2.5 eV on Fe)", "starting_structure": "a calculated one from the Alexandria database"}, "ground_state": {"method": "r²SCAN+U", "program": "dft", "energy_above_hull_meV_per_atom": 63, "magnetic_order": "antiferromagnetic"}, "notes_on_the_results": {"notes": ["The cheapest pair is Bi1–Fe (3.82 Å), whose exchange takes −0.60 eV. Since that is below zero, the crystal is lower with some atoms exchanged than in this order.", "The mean distance to the atoms that were nearest to each site goes from 2.18 to 1.90 Å with Fe on Bi1's site (3 O) and from 2.05 to 2.10 Å with Bi on Fe's site (6 O). The distances that shorten by 0.4 Å or more, to under 3.6 Å, are 1 Fe–O from 2.58 to 1.89 Å, 2 Bi–O from 3.18 to 2.13 Å, 1 Bi–O from 2.72 to 2.30 Å, 2 Bi–O from 2.85 to 2.39 Å, 1 Bi–O from 3.41 to 2.45 Å, 1 Bi–Fe from 4.23 to 3.29 Å and 9 more, which may include new bonds. In all, 2 Bi and 1 O move by 0.7 to 1.1 Å.", "The exchanged atoms' moments: Fe −3.8 μB, against −3.9 on its own site. Each is counted in a sphere whose size follows the atom's shortest bond, so part of a change can come from that. The crystal's gap in r²SCAN+U is 0.80 eV, and the swap leaves no level deep in it, and no free electrons or holes.", "With a U, electrons can settle in several states. Those beside the swap weren't fully searched, and no start moved an electron between atoms, so a lower state may have been missed.", "Relaxed again without the swap, the supercell stays 0.17 eV above the undistorted crystal, so the swap is set against the undistorted one, with only 0.05 eV taken off for that. A learned potential (PET-OMat) gave DFT its first guesses, and found no other low minimum by pushing the atoms around this pair, leaving aside any in which it goes back. Also relaxed: Bi1–Fe (3.97 Å), 0.05 eV higher; Bi1–Fe (3.86 Å), 0.19 eV higher; Bi3–Fe (3.35 Å), 0.26 eV higher; Bi3–Fe (3.59 Å), 0.58 eV higher; Bi1–Fe (3.72 Å), 1.02 eV higher. A further pair was relaxed only with that potential, which can't rule out Bi2–Fe (3.50 Å).", "The remaining notes are on the crystal's structure and ground state.", "The crystal's relaxation began in space group C222_1 with 22 atoms in the primitive cell, and didn't keep that symmetry.", "The pattern of the opposed spins is in doubt, since the order that was lowest in rougher runs seems to lack a change of structure by which the ground state gained."]}, "run_times": {"this_property": ["The learned potential PET-OMat, relaxations of a supercell with an antisite pair (88 atoms, 7 defect positions): 1.9 min on 16 vCPUs (AMD EPYC).", "r²SCAN+U relaxation in a fixed cell, 8 runs (88 atoms, 8 k-points, spin-polarised): from 2.0 min (7 steps) to 5.2 min (14 steps) on 16 vCPUs (AMD EPYC), summing to 24 min.", "r²SCAN+U single point, 11 runs (spin-polarised): from 27 s (44 atoms, 16 k-points) to 3.4 min (88 atoms, 32 k-points) on 16 vCPUs (AMD EPYC), summing to 19 min.", "Together these used 12 vCPU-hours.", "Its runs, timed or not, include those on the perfect crystal."]}}